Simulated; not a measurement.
{"formula": "Ti6Zn5Al", "space_group": "Cmmm", "property": "relaxed structure and formation energy", "method": {"name": "r²SCAN", "program": "dft", "known_error": "On alloys and other crystals with few anions or none in our tests, it missed measured formation enthalpies by 0.05 eV per atom and volumes by 1.5% on average. Its competing phases and elements may have used any of our builds. Put on one zero, their energies agreed within 0.13 meV per atom in nine of ten, but about one magnetic run in fifty ended in another state."}, "notes": ["A learned potential took the relaxation's first steps, and DFT finished it. No distortion of lower symmetry was looked for, except any that an order of spins or orbitals brings, so the crystal may be unstable against one.", "The hull is built from a list of measured and predicted phases of these elements, in the same method. Most of those were relaxed by a learned potential and then loosely by DFT, which in a few left the potential's cell as it was.", "In our tests the cohesive energies of 22 transition metals missed by 0.4 eV per atom on average, and a compound carries its elements' errors in proportion.", "The states at the Fermi level are averaged over about 0.1 eV.", "A label such as Ti1 counts that element's sites, in the structure's order.", "The formation energy is relative to ω-Ti (lower in r²SCAN than its usual form), hcp Zn and fcc Al.", "Our list of phases has no other structure of this formula, so none was compared."], "structure": {"cell": {"a": 4.411, "b": 13.24, "c": 6.314}, "sites": [["Ti", "4k", 0, 0, 0.2453], ["Ti", "8n", 0, 0.3314, 0.2479], ["Zn", "2b", 0.5, 0, 0], ["Zn", "4i", 0, 0.1659, 0], ["Zn", "4j", 0, 0.1658, 0.5], ["Al", "2c", 0.5, 0, 0.5]], "relaxed_in": "r²SCAN", "before_relaxation": {"source": "a calculated one from the Alexandria database", "space_group": "Cmmm", "cell": {"a": 4.403, "b": 13.213, "c": 6.463}, "sites": [["Ti", "4k", 0, 0, 0.2455], ["Ti", "8n", 0, 0.3318, 0.2477], ["Zn", "2b", 0.5, 0, 0], ["Zn", "4i", 0, 0.1661, 0], ["Zn", "4j", 0, 0.1662, 0.5], ["Al", "2c", 0.5, 0, 0.5]]}}, "values": {"formation_energy_eV_per_atom": -0.245, "energy_above_hull_meV_per_atom": 50, "cohesive_energy_eV_per_atom": 3.5, "band_gap_eV": 0.0, "states_at_fermi_level_per_eV_per_atom": 0.61, "unenhanced_sommerfeld_coefficient_mJ_per_K2_per_mol_of_atoms": 1.45, "density_g_per_cm3": 5.77, "volume_Å3_per_atom": 15.37, "magnetic_order": "none", "dimensions_of_bonding": 3, "is_polar": false, "nearest_neighbours_Å": {"Ti–Zn": 2.69, "Ti–Al": 2.73}, "neighbours": {"Ti1": "6 Zn (2 at 2.69, 2 at 2.70 and 2 at 2.72 Å), 2 Al at 2.73 Å and 6 Ti (1 at 3.10, 4 at 3.14 and 1 at 3.22 Å)", "Ti2": "7 Zn at 2.69 to 2.73 Å, 1 Al at 2.74 Å and 6 Ti at 3.08 to 3.18 Å", "Zn1": "8 Ti (4 at 2.70 and 4 at 2.73 Å), 4 Zn at 3.11 Å and 2 Al at 3.16 Å", "Zn2": "8 Ti (4 at 2.69 and 4 at 2.70 Å) and 6 Zn (2 at 3.11, 2 at 3.14 and 2 at 3.16 Å)", "Zn3": "8 Ti (2 at 2.71 and 6 at 2.72 Å), 2 Al at 3.11 Å and 4 Zn (2 at 3.14 and 2 at 3.16 Å)", "Al": "8 Ti (4 at 2.73 and 4 at 2.74 Å) and 6 Zn (4 at 3.11 and 2 at 3.16 Å)"}, "lowest_mixture_of_other_formulas": [{"formula": "Ti4Zn3Al", "space_group": "Pmmm", "share_of_atoms": 0.667, "formation_energy_eV_per_atom": -0.311, "structure_is_from": "Alexandria"}, {"formula": "TiZn", "space_group": "P4/mmm", "share_of_atoms": 0.333, "formation_energy_eV_per_atom": -0.263, "structure_is_by_analogy": true}], "energy_above_that_mixture_meV_per_atom": 50}, "notes_on_the_results": {"notes": ["No lower state came from starting with parallel or opposed spins. The first, coarse run had moments, which died in the relaxation."]}, "run_times": {"relaxation_and_ground_state": ["The learned potential PET-MAD, first guess at the structure, which DFT may not use (12 atoms): 9 s on 4 vCPUs (AMD EPYC).", "r²SCAN single point, 9 runs (12 atoms): from 12 s (200 k-points, light settings) to 38 s (200 k-points, spin-polarised, light settings) on 4 vCPUs (AMD EPYC), summing to 4.0 min.", "r²SCAN single point, 2 runs (24 atoms, 100 k-points, spin-polarised, light settings): 13 to 14 s each on 16 vCPUs (AMD EPYC).", "r²SCAN relaxation, 2 runs (12 atoms, 192 k-points, spin-polarised, 6 steps): 25 to 27 s each on 16 vCPUs (AMD EPYC).", "r²SCAN single point with band energies (12 atoms, 270 k-points, bands at 214 k-points): 12 s on 16 vCPUs (AMD EPYC).", "Together these used 41 vCPU-minutes."]}}